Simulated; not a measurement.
{"material": "amorphous SiO₂/largely crystalline HfO₂ with an oxide layer of 75% Te and 25% La", "family": "dipole layers between amorphous silica and largely crystalline hafnia", "design": {"dopant": "Te", "codopant": "La", "share": 25}, "added_cations_1e14_per_cm2": {"La": 1.81, "Te": 5.44}, "method": "Learned potentials made this structure. NEP89 quenched the two films, and PET-MAD relaxed them, and then, with every mass set to 25 u, melted the middle of the stack at 5000 K, held it at 3200 K for 4.5 ps, cooled it to 1400 K in 9 ps and then to 100 K, and relaxed it. r²SCAN at 500 eV (PAW, Γ point, dipole correction) then relaxed it for up to 12 steps, towards 0.12 eV/Å. Atoms tagged 0 stayed where the potentials put them, and those tagged 2 moved as one body. The undoped stacks' and crystalline oxides' values were calculated beforehand in the DFT code, with the same PAW files. A threshold shift is the vacuum step of a blank, which is the same stack with a layer of HfO₂, less this stack's.", "check_against_measurements": "This method missed its check: for six elements, differences between mean shifts were 0.32 V off, where 0.25 was allowed and predicting no change gives 0.44. That supports a large change's direction, and not its size. The other quantities are unchecked. No measured shift was compared for Te.", "limits": "There is no silicon channel, gate metal or fixed charge, and the layer was put at the interface by hand. The potentials have no explicit long-range electrostatics. PET-MAD's energies favour large dipoles more than r²SCAN's do, so it probably exaggerates differences between layers. The slab's free faces can set its gap. The melt's height is fixed by an assumed volume for each oxide, which the added thickness mostly repeats.", "note": "This is one small glass. Its step scatters from glass to glass by 0.6 to 1.2 V, depending on the layer, so only the mean of many is a prediction. A state's shares are as the DFT code divides it among the atoms, and another division would give other shares.", "zero_of_the_shifts": "The blank only adds HfO₂ to HfO₂, which should shift nothing, yet its vacuum step lies 0.26 ± 0.05 V from that of the stack with no layer, for an unknown cause. So the zero of these shifts is unsure by about that much, and those from the blank were mostly more negative than the measured ones.", "threshold_shift_of_all_cells_V": {"mean": -0.716, "standard_error": 0.081, "cells": 128, "mean_from_the_stack_with_no_layer": -0.451}, "r2SCAN": {"vacuum_step_hafnia_less_silica_eV": -1.403, "slab_gap_eV": 3.408, "highest_filled_state_shares": {"O": 0.81, "Si": 0.0, "Hf": 0.03, "Te": 0.15, "La": 0.01}, "lowest_empty_state_shares": {"O": 0.44, "Si": 0.02, "Hf": 0.0, "Te": 0.54, "La": 0.0}, "threshold_shift_V": -0.521, "largest_force_left_eV_per_angstrom": 0.057, "dopants": {"La": {"effective_coordination_number": 6.24, "oxygen_bond_angstrom": 2.463, "share_of_its_oxygens_on_Si": 0.23, "share_of_its_oxygens_on_Hf": 0.62}, "Te": {"effective_coordination_number": 3.31, "oxygen_bond_angstrom": 1.937, "share_of_its_oxygens_on_Si": 0.42, "share_of_its_oxygens_on_Hf": 0.32}}, "Si_O_Si_bridges": 44, "oxygens_on_one_Si": 9, "O_O_bonds": 0}, "structure_from_the_learned_potentials": {"cell_angstrom": [10.5, 10.5, 30.0], "elements": "O O O O O Si O Si O O O O Si O Si O Si O Si O O O O Si O Si Si Si O Si O O O Si O Si Si O Si Si O O Si O O Si O Si O O O O O O O Si Si O O O O Si O O O O O O Si O O Si O O O O Hf O Hf Hf Hf Hf O O O O O O O Hf O O O O O O Hf O Hf Hf O O O O O O Hf O O O O Hf O Hf O O O Hf O Hf O O O O Hf O O O O O Hf Hf Hf O O Hf Hf O O Hf O Hf Hf Hf O Te Te O O La O O O Te O Te O O Te Te O O O O O La O", "tags": "11101000101010011001111111101001000111111101001000110011101000000100001011211122222121222121112122121111212211212121222222112212221211111211211211111111111111111111111", "positions_angstrom": [[4.625, 1.482, 10.591], [0.426, 6.476, 11.793], [5.631, 5.678, 11.56], [7.817, 4.798, 8.076], [8.833, 1.93, 11.678], [1.522, 1.25, 6.326], [5.402, 3.393, 7.82], [4.64, 0.647, 6.457], [5.351, 10.385, 15.622], [2.52, 8.545, 5.506], [4.173, 4.701, 9.848], [1.077, 5.396, 6.806], [4.491, 0.302, 9.512], [9.558, 6.74, 8.038], [8.636, 4.002, 6.92], [9.347, 1.04, 9.254], [1.856, 7.237, 11.423], [3.071, 0.876, 6.212], [10.462, 2.067, 8.679], [2.668, 1.029, 16.191], [1.789, 8.666, 12.24], [7.445, 6.712, 9.735], [2.002, 0.799, 11.572], [9.578, 5.555, 11.744], [9.421, 4.305, 12.796], [1.077, 10.139, 12.246], [6.36, 9.581, 11.301], [1.106, 8.886, 6.223], [6.15, 2.052, 16.955], [4.436, 5.568, 5.825], [0.708, 10.421, 5.763], [0.764, 2.644, 10.006], [4.964, 9.688, 5.823], [10.241, 6.297, 6.618], [1.336, 2.779, 5.72], [6.41, 1.178, 15.627], [3.912, 4.848, 11.471], [7.725, 10.2, 10.746], [1.689, 2.409, 11.343], [9.046, 0.584, 10.769], [2.232, 7.685, 9.909], [9.458, 5.083, 10.188], [2.011, 4.146, 6.352], [10.191, 10.129, 11.404], [1.316, 8.785, 7.85], [4.153, 4.334, 8.304], [2.88, 3.468, 11.466], [5.995, 3.208, 6.295], [0.04, 7.7, 5.84], [4.352, 5.691, 7.445], [8.233, 6.359, 12.145], [0.735, 10.445, 13.828], [7.597, 3.036, 6.19], [9.241, 5.176, 5.951], [2.983, 10.218, 9.372], [9.679, 2.697, 12.844], [6.884, 6.657, 11.261], [9.753, 3.099, 7.661], [6.468, 8.098, 11.869], [5.626, 4.54, 5.43], [3.855, 8.33, 7.745], [4.02, 8.399, 6.115], [4.667, 7.1, 5.379], [5.421, 1.825, 5.691], [1.115, 1.322, 7.871], [5.334, 9.531, 10.075], [2.792, 3.655, 7.706], [5.012, 0.698, 8.041], [2.661, 8.774, 8.767], [3.067, 4.83, 5.311], [4.348, 4.335, 13.098], [8.626, 5.834, 9.006], [5.47, 7.092, 17.398], [8.052, 6.495, 15.562], [2.261, 2.172, 24.688], [7.626, 0.422, 18.901], [2.149, 6.89, 19.118], [5.846, 0.56, 20.99], [7.511, 8.57, 24.261], [2.259, 5.983, 23.166], [0.51, 8.571, 24.264], [0.511, 3.319, 24.263], [7.511, 7.096, 22.873], [9.191, 0.586, 21.037], [0.51, 9.821, 22.679], [2.361, 4.448, 16.768], [0.511, 1.848, 22.874], [5.762, 7.425, 24.687], [0.511, 4.571, 22.681], [3.831, 4.326, 20.599], [9.258, 9.864, 24.634], [5.877, 10.488, 12.576], [0.787, 8.236, 19.532], [7.414, 3.056, 19.098], [9.26, 2.172, 24.687], [0.583, 3.168, 18.656], [4.011, 8.569, 24.264], [7.51, 1.847, 22.873], [3.844, 5.875, 16.735], [5.76, 5.983, 23.165], [0.41, 5.744, 19.063], [2.226, 3.234, 20.727], [5.792, 5.568, 20.941], [2.44, 7.161, 17.175], [2.26, 7.423, 24.689], [4.144, 6.642, 14.781], [5.759, 0.734, 23.163], [9.26, 7.423, 24.689], [9.209, 8.553, 20.78], [5.844, 8.502, 20.846], [4.008, 4.569, 22.682], [0.397, 9.934, 20.503], [7.51, 9.82, 22.677], [9.348, 7.105, 19.409], [4.008, 9.819, 22.68], [3.962, 5.525, 18.877], [2.258, 9.864, 24.637], [2.26, 0.734, 23.164], [0.511, 7.098, 22.874], [9.26, 0.735, 23.162], [5.76, 2.174, 24.688], [5.76, 4.615, 24.639], [9.243, 8.936, 15.036], [9.216, 5.772, 21.033], [7.51, 3.319, 24.264], [4.011, 1.847, 22.874], [3.749, 7.994, 19.714], [4.01, 7.096, 22.877], [7.508, 4.57, 22.68], [2.257, 4.614, 24.64], [7.664, 4.438, 20.552], [9.261, 5.984, 23.164], [7.523, 9.668, 20.548], [2.228, 5.822, 20.994], [4.594, 0.035, 18.739], [9.259, 1.823, 19.068], [4.145, 9.802, 20.52], [9.26, 4.613, 24.637], [2.291, 0.083, 20.963], [5.862, 1.519, 18.952], [5.761, 9.865, 24.637], [0.608, 4.32, 20.524], [5.642, 7.032, 19.451], [4.01, 3.319, 24.265], [3.765, 1.338, 13.602], [0.745, 3.414, 16.789], [9.896, 6.884, 15.697], [5.428, 4.616, 15.786], [7.67, 5.692, 18.954], [7.582, 4.186, 16.953], [9.997, 4.948, 16.445], [9.553, 7.654, 17.38], [0.759, 2.642, 12.655], [3.45, 10.458, 14.99], [0.078, 0.393, 18.828], [5.284, 1.827, 12.537], [6.325, 2.083, 14.309], [4.987, 2.952, 19.944], [5.492, 5.527, 14.08], [9.814, 0.297, 15.25], [7.434, 8.194, 18.961], [9.386, 3.238, 20.615], [7.811, 0.329, 15.747], [9.165, 2.504, 17.125], [9.287, 1.949, 14.24], [7.16, 8.57, 16.683], [2.997, 6.169, 11.826]]}, "structure_after_r2SCAN": {"cell_angstrom": [10.5, 10.5, 30.0], "elements": "O O O O O Si O Si O O O O Si O Si O Si O Si O O O O Si O Si Si Si O Si O O O Si O Si Si O Si Si O O Si O O Si O Si O O O O O O O Si Si O O O O Si O O O O O O Si O O Si O O O O Hf O Hf Hf Hf Hf O O O O O O O Hf O O O O O O Hf O Hf Hf O O O O O O Hf O O O O Hf O Hf O O O Hf O Hf O O O O Hf O O O O O Hf Hf Hf O O Hf Hf O O Hf O Hf Hf Hf O Te Te O O La O O O Te O Te O O Te Te O O O O O La O", "tags": "11101000101010011001111111101001000111111101001000110011101000000100001011211122222121222121112122121111212211212121222222112212221211111211211211111111111111111111111", "positions_angstrom": [[4.676, 1.511, 10.583], [0.427, 6.544, 11.781], [5.635, 5.772, 11.492], [7.817, 4.798, 8.076], [8.858, 2.002, 11.633], [1.522, 1.25, 6.326], [5.402, 3.393, 7.82], [4.64, 0.647, 6.457], [5.497, 10.743, 15.674], [2.52, 8.545, 5.506], [4.195, 4.726, 9.837], [1.077, 5.396, 6.806], [4.512, 0.316, 9.523], [9.558, 6.74, 8.038], [8.636, 4.002, 6.92], [9.385, 1.02, 9.265], [1.87, 7.284, 11.421], [3.071, 0.876, 6.212], [10.462, 2.067, 8.679], [2.73, 1.26, 16.106], [1.834, 8.722, 12.223], [7.469, 6.765, 9.702], [2.095, 0.865, 11.53], [9.59, 5.615, 11.727], [9.448, 4.37, 12.78], [1.188, 10.228, 12.266], [6.408, 9.638, 11.324], [1.106, 8.886, 6.223], [6.381, 2.518, 16.859], [4.436, 5.568, 5.825], [0.708, 10.421, 5.763], [0.794, 2.68, 9.972], [4.964, 9.688, 5.823], [10.241, 6.297, 6.618], [1.336, 2.779, 5.72], [6.594, 1.508, 15.626], [3.937, 4.906, 11.459], [7.797, 10.204, 10.778], [1.753, 2.459, 11.292], [9.098, 0.614, 10.798], [2.236, 7.683, 9.896], [9.46, 5.097, 10.187], [2.011, 4.146, 6.352], [10.258, 10.232, 11.496], [1.316, 8.785, 7.85], [4.153, 4.334, 8.304], [2.939, 3.512, 11.454], [5.995, 3.208, 6.295], [0.04, 7.7, 5.84], [4.352, 5.691, 7.445], [8.239, 6.409, 12.11], [0.992, 10.618, 13.846], [7.597, 3.036, 6.19], [9.241, 5.176, 5.951], [3.012, 10.206, 9.385], [9.734, 2.774, 12.767], [6.904, 6.733, 11.221], [9.753, 3.099, 7.661], [6.5, 8.153, 11.892], [5.626, 4.54, 5.43], [3.855, 8.33, 7.745], [4.02, 8.399, 6.115], [4.667, 7.1, 5.379], [5.421, 1.825, 5.691], [1.115, 1.322, 7.871], [5.387, 9.571, 10.096], [2.792, 3.655, 7.706], [5.012, 0.698, 8.041], [2.661, 8.774, 8.767], [3.067, 4.83, 5.311], [4.43, 4.431, 13.083], [8.626, 5.834, 9.006], [5.653, 7.596, 17.174], [8.392, 6.796, 15.341], [2.512, 2.812, 24.513], [7.829, 1.052, 18.825], [2.396, 7.474, 18.95], [6.086, 1.186, 20.84], [7.761, 9.209, 24.086], [2.51, 6.623, 22.991], [0.761, 9.21, 24.089], [0.761, 3.959, 24.088], [7.761, 7.736, 22.698], [9.467, 1.187, 20.861], [0.76, 10.461, 22.504], [2.665, 4.838, 16.726], [0.762, 2.488, 22.698], [6.012, 8.064, 24.512], [0.762, 5.211, 22.506], [4.143, 4.957, 20.464], [9.509, 10.503, 24.459], [5.957, 10.578, 12.589], [1.017, 8.79, 19.345], [7.778, 3.636, 18.807], [9.51, 2.812, 24.512], [0.816, 3.689, 18.522], [4.262, 9.209, 24.089], [7.76, 2.486, 22.698], [4.064, 6.316, 16.594], [6.01, 6.623, 22.99], [0.669, 6.288, 18.926], [2.57, 3.846, 20.474], [6.044, 6.336, 20.803], [2.64, 7.599, 16.974], [2.51, 8.062, 24.514], [4.308, 6.886, 14.559], [6.01, 1.374, 22.988], [9.511, 8.062, 24.514], [9.441, 9.135, 20.589], [6.053, 9.158, 20.623], [4.259, 5.209, 22.507], [0.645, 10.49, 20.326], [7.76, 10.46, 22.502], [9.568, 7.641, 19.249], [4.259, 10.459, 22.505], [4.235, 6.094, 18.732], [2.508, 10.504, 24.462], [2.51, 1.374, 22.989], [0.761, 7.737, 22.699], [9.511, 1.374, 22.987], [6.011, 2.813, 24.513], [6.01, 5.255, 24.464], [9.384, 9.301, 14.797], [9.41, 6.374, 20.857], [7.761, 3.958, 24.089], [4.261, 2.487, 22.699], [3.981, 8.672, 19.419], [4.26, 7.735, 22.702], [7.758, 5.21, 22.505], [2.508, 5.254, 24.465], [7.798, 4.99, 20.344], [9.511, 6.623, 22.989], [7.769, 10.246, 20.387], [2.525, 6.431, 20.821], [4.655, 0.972, 18.686], [9.532, 2.38, 18.942], [4.352, 10.455, 20.33], [9.51, 5.252, 24.462], [2.509, 0.692, 20.809], [6.158, 2.204, 18.941], [6.011, 10.504, 24.461], [0.865, 4.884, 20.368], [5.877, 7.669, 19.253], [4.261, 3.958, 24.09], [3.902, 1.512, 13.578], [1.067, 3.79, 16.659], [10.214, 7.226, 15.536], [5.625, 4.97, 15.733], [7.879, 6.241, 18.751], [7.914, 4.612, 16.718], [10.382, 5.349, 16.244], [9.805, 8.042, 17.171], [0.81, 2.721, 12.582], [3.617, 10.68, 15.005], [0.321, 0.919, 18.649], [5.415, 1.926, 12.493], [6.49, 2.279, 14.211], [5.739, 3.817, 20.138], [5.605, 5.677, 13.951], [10.041, 0.54, 15.226], [7.664, 8.773, 18.746], [9.614, 3.852, 20.457], [7.982, 0.643, 15.81], [9.509, 2.946, 16.922], [9.394, 2.018, 14.157], [7.403, 8.864, 16.383], [2.999, 6.207, 11.825]]}, "run_times": ["melt and quench of 2 cells with the learned potential PET-MAD, 64 runs (167 atoms): 2,096 to 5,328 s each on 4 vCPUs (AMD EPYC, Intel Xeon).", "r²SCAN relaxation, 128 runs (167 atoms): 142 to 1,165 s each on 16 vCPUs (AMD EPYC, Intel Xeon).", "HSE06 single point, 4 runs (167 atoms): 651 to 1,505 s each on 16 vCPUs (AMD EPYC, Intel Xeon)."]}